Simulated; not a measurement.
{"formula": "C6H8GdNO9S", "space_group": "P-1", "property": "electric field gradients and quadrupole couplings", "method": {"name": "r²SCAN+rVV10", "program": "dft", "known_error": "In our tests on 74 crystals, none a known magnet or with a U, 83 quadrupole couplings lay typically 10% from the measured ones, but small ones can be far off, and in four salts with nearly degenerate d orbitals Fe's Mössbauer splittings were mostly 1.6 to 3 times too large."}, "notes": ["The gradients are for atoms at rest. Vzz is the tensor's principal value of largest size. A coupling is the size of eQVzz/h, for the isotope's tabulated quadrupole moment Q (Stone, IAEA, INDC(NDS)-0833, 2021). A site's number counts its element's sites in the structure's order.", "Spin–orbit coupling is left out, which can move the gradients at and beside Gd. In our tests it moved some heavy elements' by next to nothing, and Bi's in Bi₂Se₃ by over half.", "The gradient at Gd is less sure than the known error says: in our tests on three metals, Gd's was 0.4 to 1.6 times the measured one.", "The gradients are those of the magnetic state, whose order, uneven filling of the orbitals or slight distortion can give a site a gradient or an asymmetry that the structure's symmetry forbids. Where it makes a site's atoms differ, the largest is given. An NQR line leaves out the hyperfine field of that order, which would split it.", "Our tests had no ²H, and no ¹⁴N in a molecule. Where water or a CH₃, NH₃ or NH₄ group turns, a measured coupling is an average, and can be far smaller.", "The remaining notes are on the crystal's structure and ground state.", "The gap in r²SCAN+rVV10 is typically 20 to 30% too narrow, by our tests.", "r²SCAN+rVV10 can choose the wrong magnetic order, or give one to a crystal that really has none."], "caution": "Some of these results are doubtful; see the notes after them.", "structure": {"cell": {"a": 6.824, "b": 8.711, "c": 9.697, "alpha": 92.72, "beta": 103.52, "gamma": 98.32}, "sites": [["N", "2i", 0.2054, 0.239, 0.0323], ["H", "2i", 0.0323, 0.6735, 0.4636], ["H", "2i", 0.1551, 0.3182, 0.2224], ["H", "2i", 0.1829, 0.4206, 0.5494], ["H", "2i", 0.2277, 0.7393, 0.8704], ["H", "2i", 0.3589, 0.2681, 0.0771], ["H", "2i", 0.3652, 0.8522, 0.1209], ["H", "2i", 0.3792, 0.6203, 0.3633], ["H", "2i", 0.4896, 0.4434, 0.732], ["Gd", "2i", 0.3, 0.1091, 0.5955], ["C", "2i", 0.0736, 0.8575, 0.1631], ["C", "2i", 0.0799, 0.2701, 0.1149], ["C", "2i", 0.1273, 0.7627, 0.9371], ["C", "2i", 0.1433, 0.1741, 0.8937], ["C", "2i", 0.1629, 0.924, 0.3108], ["C", "2i", 0.2019, 0.8262, 0.0775], ["O", "2i", 0.0512, 0.9805, 0.3821], ["O", "2i", 0.1133, 0.3193, 0.5667], ["O", "2i", 0.2639, 0.6096, 0.5131], ["O", "2i", 0.2803, 0.1509, 0.832], ["O", "2i", 0.3118, 0.8526, 0.657], ["O", "2i", 0.3501, 0.9279, 0.3672], ["O", "2i", 0.3976, 0.2433, 0.4049], ["O", "2i", 0.4373, 0.6312, 0.7638], ["O", "2i", 0.4649, 0.6515, 0.2983], ["S", "2i", 0.4053, 0.7139, 0.6332]], "relaxed_in": "r²SCAN+rVV10", "starting_structure": "a measured one from the Crystallography Open Database"}, "values": {"sites": {"N": {"Vzz_1e21_V_per_m2": -3.6, "asymmetry": 0.59, "Vzz_axis": "at 90° to the line to its nearest atom, an H", "isotope": "14N", "quadrupole_coupling_size_MHz": 1.78, "highest_NQR_line_MHz": 1.59}, "H1": {"Vzz_1e21_V_per_m2": 3.41, "asymmetry": 0.14, "isotope": "2H", "quadrupole_coupling_size_MHz": 0.236, "highest_NQR_line_MHz": 0.185}, "H2": {"Vzz_1e21_V_per_m2": 2.75, "asymmetry": 0.08, "isotope": "2H", "quadrupole_coupling_size_MHz": 0.19, "highest_NQR_line_MHz": 0.146}, "H3": {"Vzz_1e21_V_per_m2": 3.39, "asymmetry": 0.14, "isotope": "2H", "quadrupole_coupling_size_MHz": 0.234, "highest_NQR_line_MHz": 0.184}, "H4": {"Vzz_1e21_V_per_m2": 2.83, "asymmetry": 0.1, "isotope": "2H", "quadrupole_coupling_size_MHz": 0.195, "highest_NQR_line_MHz": 0.151}, "H5": {"Vzz_1e21_V_per_m2": 2.97, "asymmetry": 0.13, "isotope": "2H", "quadrupole_coupling_size_MHz": 0.206, "highest_NQR_line_MHz": 0.161}, "H6": {"Vzz_1e21_V_per_m2": 2.81, "asymmetry": 0.04, "isotope": "2H", "quadrupole_coupling_size_MHz": 0.194, "highest_NQR_line_MHz": 0.148}, "H7": {"Vzz_1e21_V_per_m2": 3.54, "asymmetry": 0.13, "isotope": "2H", "quadrupole_coupling_size_MHz": 0.244, "highest_NQR_line_MHz": 0.191}, "H8": {"Vzz_1e21_V_per_m2": 3.42, "asymmetry": 0.11, "isotope": "2H", "quadrupole_coupling_size_MHz": 0.236, "highest_NQR_line_MHz": 0.184}, "Gd": {"Vzz_1e21_V_per_m2": -5.56, "asymmetry": 0.74, "isotope": "155Gd", "quadrupole_coupling_size_MHz": 171, "highest_NQR_line_MHz": 92.9}, "C1": {"Vzz_1e21_V_per_m2": -1.07, "asymmetry": 0.78}, "C2": {"Vzz_1e21_V_per_m2": -3.78, "asymmetry": 0.8}, "C3": {"Vzz_1e21_V_per_m2": 2.42, "asymmetry": 0.35}, "C4": {"Vzz_1e21_V_per_m2": -2.58, "asymmetry": 0.99}, "C5": {"Vzz_1e21_V_per_m2": 3.56, "asymmetry": 0.45}, "C6": {"Vzz_1e21_V_per_m2": 4.8, "asymmetry": 0.12}, "O1": {"Vzz_1e21_V_per_m2": -11.1, "asymmetry": 0.86, "isotope": "17O", "quadrupole_coupling_size_MHz": 6.87, "highest_NQR_line_MHz": 1.86}, "O2": {"Vzz_1e21_V_per_m2": -13.3, "asymmetry": 0.7, "isotope": "17O", "quadrupole_coupling_size_MHz": 8.26, "highest_NQR_line_MHz": 2.3}, "O3": {"Vzz_1e21_V_per_m2": 13.3, "asymmetry": 0.05, "isotope": "17O", "quadrupole_coupling_size_MHz": 8.23, "highest_NQR_line_MHz": 2.47}, "O4": {"Vzz_1e21_V_per_m2": -12.5, "asymmetry": 0.95, "isotope": "17O", "quadrupole_coupling_size_MHz": 7.75, "highest_NQR_line_MHz": 2.07}, "O5": {"Vzz_1e21_V_per_m2": 13.7, "asymmetry": 0.01, "isotope": "17O", "quadrupole_coupling_size_MHz": 8.46, "highest_NQR_line_MHz": 2.54}, "O6": {"Vzz_1e21_V_per_m2": -11.6, "asymmetry": 0.87, "isotope": "17O", "quadrupole_coupling_size_MHz": 7.17, "highest_NQR_line_MHz": 1.94}, "O7": {"Vzz_1e21_V_per_m2": 13.5, "asymmetry": 0.14, "isotope": "17O", "quadrupole_coupling_size_MHz": 8.34, "highest_NQR_line_MHz": 2.49}, "O8": {"Vzz_1e21_V_per_m2": 13.2, "asymmetry": 0.13, "isotope": "17O", "quadrupole_coupling_size_MHz": 8.18, "highest_NQR_line_MHz": 2.44}, "O9": {"Vzz_1e21_V_per_m2": -13.3, "asymmetry": 0.78, "isotope": "17O", "quadrupole_coupling_size_MHz": 8.22, "highest_NQR_line_MHz": 2.26}, "S": {"Vzz_1e21_V_per_m2": -1.01, "asymmetry": 0.04, "isotope": "33S", "quadrupole_coupling_size_MHz": 1.7, "highest_NQR_line_MHz": 0.851}}}, "ground_state": {"method": "r²SCAN+rVV10", "program": "dft", "energy_above_hull_meV_per_atom": 99, "magnetic_order": "ferromagnetic", "kind_of_order_is_decided_in_this_method": false}, "notes_on_the_results": {"notes": ["By Löwdin's projections, N's p orbital along the axis of Vzz holds 1.46 electrons, and the two across it 1.26 each on average. These counts move charge from anions to cations, so they compare only between sites with like neighbours, and to about 0.03 electron. In our tests such counts followed large changes of a gradient, but not always those of about 10%.", "Where the asymmetry is near 1, Vzz's sign and axis say little.", "The remaining notes are on the crystal's structure and ground state.", "The magnetic order is undecided, since the lowest states are too close to rank with confidence."]}, "run_times": {"this_property": ["r²SCAN+rVV10 single point with electric field gradients (52 atoms, 72 k-points, spin-polarised): 2.0 min on 16 vCPUs (AMD EPYC).", "r²SCAN+rVV10 single point (52 atoms, 72 k-points, spin-polarised): 1.9 min on 16 vCPUs (AMD EPYC).", "Together these used 63 vCPU-minutes."]}}